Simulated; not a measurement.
{"formula": "MgAu2Ga", "space_group": "P6_3/mmc", "property": "phonon-limited electrical resistivity", "method": {"name": "Harmonic phonons and their coupling to the electrons by linear response in r²SCAN, without spin–orbit coupling, and then the Boltzmann equation, whose result our own script scales to the converged plasma energy", "program": "dft", "known_error": "In our tests it gave 0.35 to 1.6 times the measured resistivities of 37 compounds, and typically 0.85 times."}, "notes": ["The mesh of phonons stands for a supercell 13 Å wide. The electrons' smearing of 0.4 eV, with which the phonons were calculated, can hide a weak charge-density wave. For the sums over the Fermi surface, the phonons and their coupling were interpolated onto a much denser mesh.", "The resistivity that is given without an axis is the inverse of the conductivity's mean over directions, the mean free path is a mean too, and the plasma energy a root mean square.", "The wire is a square one along the best of three directions at right angles, whose walls scatter every electron diffusely. Wires in other directions may differ: in our two tests on cubic metals, they gave up to 7% more in NiAl, and about twice as much in ReO₃.", "Spin–orbit coupling is left out, which may matter with Au.", "In our tests on 20 superconductors, λ in r²SCAN was typically 1.5 times the value inferred from experiment."], "values": {"resistivity_300K_microohm_cm": 8.6, "resistivity_by_axis_300K_microohm_cm": {"a": 6.7, "c": 19}, "resistivity_rise_300K_percent_per_K": 0.35, "resistivity_77K_microohm_cm": 1.7, "resistivity_of_8nm_wire_along_best_of_three_axes_300K_microohm_cm": 17, "current_weighted_mean_free_path_300K_nm": 17, "drude_lifetime_300K_fs": 13, "electronic_thermal_conductivity_by_wiedemann_franz_300K_W_per_m_K": 85, "plasma_energy_eV": 6.5, "plasma_energy_by_axis_eV": {"a": 7.4, "c": 4.3}, "root_mean_square_fermi_speed_1e6_m_per_s": 1.19, "states_of_both_spins_at_fermi_level_per_eV_per_atom": 0.21, "electron_phonon_coupling_lambda": 0.32, "transport_electron_phonon_coupling": 0.33, "phonon_energy_below_which_half_of_the_transport_coupling_lies_meV": 8.6, "phonon_energy_below_which_half_of_the_resistivity_at_77K_lies_meV": 8.2}, "structure": {"cell": {"a": 4.387, "c": 8.682}, "sites": [["Mg", "2c", "1/3", "2/3", 0.25], ["Au", "4f", "1/3", "2/3", 0.5897], ["Ga", "2a", 0, 0, 0]], "relaxed_in": "r²SCAN", "starting_structure": "a measured one from the Crystallography Open Database"}, "ground_state": {"method": "r²SCAN", "program": "dft", "energy_above_hull_meV_per_atom": 0, "magnetic_order": "none"}, "notes_on_the_results": {"notes": ["In μΩ cm, the resistivity is 1207 times the transport coupling, λ_tr, over the square of the plasma energy in eV, times 0.98 for how fully 300 K excites the phonons, and times 0.95 for the rest: the current favours the states that scatter least, and the bands change within kT of the Fermi level. The rise with temperature and the value at 77 K are by Ziman's formula, which at 77 K lay 10 to 80% above the full Boltzmann equation in our tests.", "The mean free path isn't scaled to the converged plasma energy, and its convergence with the mesh for the Fermi surface wasn't checked. With an eighth of the points on the mesh for the Fermi surface, the resistivity comes out within 1%, and the wire's differs by 6%. The density of states on the mesh for the Fermi surface is 3% above the converged one, so λ is probably about as much too high. The figure that is given for the states at the Fermi level is the converged one, and not the mesh's. There were 2 runs, in which the phonons' mesh, the k-points and the Fermi surface's mesh stood for supercells of the following widths. At 13, 39 and 105 Å, the Fermi surface wasn't well resolved, and λ was 0.35. The run at 13, 39 and 158 Å gave this result. The phonons' own mesh wasn't refined. At q = (0.5, 0, 0) and q = (0.5, 0, 0.5) in the reciprocal axes of the cell that is given, where a distortion would double the primitive cell, the phonons are merely interpolated, so an instability there could be missed."]}, "run_times": {"this_property": ["r²SCAN single point, 2 runs (8 atoms): 8 s (81 k-points) and 18 s (726 k-points) on 4 vCPUs (AMD EPYC).", "r²SCAN relaxation (8 atoms, 405 k-points, 2 steps): 11 s on 4 vCPUs (AMD EPYC).", "r²SCAN DFPT electron–phonon coupling with its ground state, Boltzmann resistivity and Eliashberg equations, 2 runs (8 atoms, 486 k-points, 18-point q-mesh): 27 min (31,104-point fine k- and q-mesh) and 33 min (9,216-point fine k- and q-mesh) on 60 vCPUs (AMD EPYC).", "Together these used 60 vCPU-hours."]}}